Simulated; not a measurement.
{"material": "amorphous Ga₃₈Bi₃₆Te₂₆ oxide", "family": "optical oxide films and glasses", "design": {"base": "Te", "second": "Ga", "second_percent": 38, "third": "Bi", "third_percent": 36, "fourth": null, "fourth_percent": 0}, "nominal_atomic_percent": {"Bi": 13.69, "Ga": 14.45, "O": 61.98, "Te": 9.89}, "method": "One cell of this glass, which learned potentials quenched from the melt and DFT then relaxed. One cell's values scatter about the glass's. Springs kept the hot anions from pairing. So fast a quench leaves more disorder than a real glass has, and the composition may really crystallise or unmix. VASP then calculated the cells in r²SCAN+rVV10 at one k-point, without spin. A cell counts as relaxed if no force is over 0.15 eV/Å. A learned potential proposes how the ions follow a strain or a field, and directions in which it slides are pinned. That can leave one cell's modulus a fifth too high. The moduli are Voigt's averages, an upper bound. Neighbours are counted within 1.32 times the cation's usual distance to its three nearest anions, and their means are over the cations. The mean bond length averages each kind of bond's median. The formation energy is from the elements' crystals and molecules, whose runs had their own cutoff and k-meshes, with no correction. The electrons' responses are plain r²SCAN's. ε∞ and the Born charges are from our DFT code, by perturbation theory on a 3×3×3 mesh, and the ions' part of κ from its r²SCAN+rVV10 forces at one k-point. For the charges and the ions' part, our DFT code first relaxed each cell's atoms and volume again, in r²SCAN+rVV10. ε∞, the other values and any relaxed structure shown are of the cells as VASP had relaxed them. The spectrum is VASP's, of independent electrons on a 2×2×2 mesh, with the empty bands raised by HSE06's shift. Tauc's line is fitted where α is 30,000 to 200,000 per cm, and no gap is given where it ends well below the cells' lowest transitions. The index is at 633 nm, from our DFT code's ε∞, with that spectrum's dispersion.", "check_against_measurements": {"summary": "Against measurements on dense films and bulk glasses of oxides and oxynitrides, this method's mean error, and its root-mean-square error in a change, were: density 1% low and 5% (45 cases); Young's modulus 18% low and 21% (29 cases); index 1% high and 3% (34 cases); dielectric constant κ 3% low and 37% (76 cases); Tauc gap 13% low and 23% (31 cases, and 1 with no value). Over amorphous materials of all sorts, they were 1% high and 2% for 50 bond lengths, and 1% high and 13% for 53 coordination numbers. No formation energy or thermal conductivity was compared. Those cases had ε∞, the Born charges and the forces from VASP, so the index and κ with our DFT code's haven't been compared with measurements.", "properties": {"density": {"bar": "met", "least_change_taken_as_resolved": "12%"}, "Young's modulus": {"bar": "missed, with an error in a change of 21% (23% among films), against a bar of 11% and 64% for predicting no change", "least_change_taken_as_resolved": "26%"}, "refractive index": {"bar": "missed, with an error in a change of 4.1% among films, against a bar of 3.5% and 19% for predicting no change", "least_change_taken_as_resolved": "7%"}, "dielectric constant κ": {"bar": "missed, with an error in a change of 37% (45% among films), against a bar of 15% and 90% for predicting no change", "least_change_taken_as_resolved": "57%"}, "Tauc gap": {"bar": "missed, with an error in a change of 23%, against a bar of 9% and 39% for predicting no change", "least_change_taken_as_resolved": "26%"}, "mean bond length": {"bar": "missed, with an error in a change of 2.7% among films, against a bar of 2% and 22% for predicting no change", "least_change_taken_as_resolved": "4%"}, "mean coordination number": {"bar": "missed, with an error in a change of 13% (15% among films), against a bar of 10% and 69% for predicting no change", "least_change_taken_as_resolved": "17%"}}}, "atoms_in_the_cell": {"Bi": 14, "Ga": 14, "O": 62, "Te": 10}, "density_g_per_cm3": 6.65, "youngs_modulus_gpa": 53.583, "mean_coordination": 4.974, "mean_bond_length_angstrom": 2.113, "formation_energy_ev_per_atom": -1.509, "static_dielectric_constant": 22.359, "refractive_index": 2.176, "tauc_gap_ev": 3.448, "bulk_modulus_gpa": 38.75, "shear_modulus_gpa": 21.103, "electronic_dielectric_constant": 4.469, "hse06_gap_between_levels_at_gamma_ev": 3.836, "failures": [], "structure_from_the_learned_potential": {"cubic_cell_side_angstrom": 11.674, "positions_angstrom": {"Bi": [[9.752, 9.11, 3.85], [9.369, 0.934, 4.266], [6.208, 2.418, 8.945], [3.357, 4.526, 10.35], [1.213, 5.721, 7.344], [9.237, 4.412, 9.57], [3.053, 2.215, 7.389], [10.695, 4.719, 2.991], [4.662, 2.121, 0.942], [10.888, 10.913, 0.938], [0.188, 6.894, 11.164], [9.34, 8.192, 8.373], [5.644, 10.475, 8.59], [2.707, 8.206, 9.418]], "Ga": [[6.765, 4.369, 0.13], [6.752, 6.401, 2.749], [1.316, 7.32, 3.706], [0.285, 2.65, 9.226], [6.114, 1.455, 5.514], [3.908, 3.746, 4.21], [8.9, 1.977, 7.332], [8.729, 1.814, 0.976], [3.722, 7.274, 1.465], [0.131, 0.366, 6.765], [6.948, 3.45, 3.271], [0.095, 2.783, 0.309], [2.216, 4.715, 1.837], [4.036, 7.522, 4.347]], "O": [[10.076, 6.12, 7.597], [7.915, 3.501, 7.96], [2.349, 7.236, 5.26], [8.453, 10.723, 4.592], [3.478, 11.548, 11.613], [0.956, 1.709, 10.748], [10.21, 8.784, 1.415], [2.753, 8.108, 2.835], [5.927, 3.698, 1.744], [7.517, 7.096, 8.438], [7.039, 6.033, 0.958], [8.049, 2.103, 2.682], [9.844, 6.064, 1.193], [11.346, 3.956, 10.626], [3.021, 3.334, 0.748], [6.999, 5.193, 10.102], [8.219, 3.166, 11.464], [3.371, 1.357, 9.445], [11.634, 10.234, 6.637], [5.124, 7.242, 2.719], [3.73, 8.792, 0.345], [8.723, 7.785, 5.884], [4.459, 9.218, 5.0], [7.777, 9.889, 9.609], [7.893, 1.908, 5.601], [1.527, 3.639, 8.248], [5.121, 6.347, 5.313], [0.31, 8.622, 4.597], [4.623, 6.31, 10.222], [7.563, 5.099, 3.738], [0.678, 6.001, 2.689], [4.337, 3.719, 8.406], [9.951, 7.284, 10.227], [0.691, 3.649, 1.806], [2.934, 2.248, 3.668], [1.183, 8.08, 7.553], [8.047, 7.798, 2.657], [2.742, 6.02, 0.583], [8.644, 11.651, 0.544], [3.346, 5.11, 3.212], [10.206, 2.627, 8.629], [0.302, 3.359, 4.503], [1.446, 10.492, 1.581], [7.869, 0.706, 8.257], [5.72, 11.632, 4.521], [10.213, 1.084, 6.35], [10.614, 10.952, 2.983], [6.579, 9.994, 6.735], [5.277, 1.459, 7.124], [3.343, 6.233, 7.686], [10.496, 5.939, 4.825], [0.996, 8.758, 10.607], [10.569, 1.709, 1.194], [6.662, 0.562, 10.534], [3.094, 10.399, 8.752], [0.954, 0.931, 8.303], [1.338, 0.876, 5.424], [5.261, 8.454, 9.005], [5.252, 3.363, 11.001], [5.567, 2.894, 4.391], [1.318, 6.196, 9.425], [3.601, 4.146, 5.99]], "Te": [[8.764, 7.551, 0.835], [3.272, 10.331, 1.425], [4.827, 5.355, 6.925], [8.989, 5.939, 5.979], [8.397, 11.645, 10.07], [1.496, 9.201, 6.05], [2.106, 0.02, 9.934], [6.377, 7.13, 10.042], [6.276, 9.854, 4.892], [1.087, 1.818, 3.778]]}}, "structure_relaxed_by_dft": {"cubic_cell_side_angstrom": 11.55, "positions_angstrom": {"Bi": [[9.657, 9.074, 3.965], [9.255, 0.996, 4.12], [6.188, 2.365, 8.904], [3.34, 4.578, 10.319], [1.263, 5.638, 7.185], [9.107, 4.469, 9.37], [3.059, 2.184, 7.35], [10.459, 4.724, 3.098], [4.438, 2.102, 1.064], [10.814, 10.719, 0.93], [0.193, 6.648, 11.16], [9.493, 8.243, 8.534], [5.451, 10.28, 8.474], [2.528, 8.144, 9.345]], "Ga": [[6.593, 4.282, 0.102], [6.757, 6.199, 2.676], [1.289, 7.443, 3.451], [0.307, 2.685, 9.146], [6.026, 1.369, 5.512], [3.844, 3.803, 4.181], [8.851, 2.0, 7.2], [8.49, 1.683, 0.904], [3.902, 7.093, 0.971], [0.216, 0.435, 6.642], [6.815, 3.32, 3.284], [0.003, 2.778, 0.361], [2.054, 4.776, 1.888], [3.976, 7.21, 3.984]], "O": [[10.097, 5.811, 7.607], [7.822, 3.517, 7.79], [2.311, 7.239, 5.03], [8.348, 10.708, 4.613], [3.181, 11.516, 0.14], [0.91, 1.674, 10.695], [10.236, 8.65, 1.52], [2.768, 7.985, 2.44], [5.727, 3.749, 1.811], [7.735, 7.019, 8.435], [7.209, 5.854, 0.892], [7.704, 1.866, 2.58], [9.835, 6.006, 1.311], [11.279, 4.003, 10.553], [2.893, 3.443, 0.702], [6.675, 5.134, 9.844], [7.963, 3.012, 11.256], [3.35, 1.394, 9.454], [0.086, 10.173, 6.527], [5.137, 7.039, 2.422], [3.647, 8.81, 0.147], [8.994, 7.928, 6.163], [4.319, 9.045, 4.452], [7.965, 9.645, 9.49], [7.78, 1.932, 5.507], [1.613, 3.645, 8.224], [5.091, 6.236, 5.141], [0.423, 8.78, 4.402], [4.699, 6.322, 10.922], [7.609, 4.912, 3.677], [0.621, 5.967, 2.685], [4.459, 3.681, 8.243], [9.732, 7.062, 10.357], [0.611, 3.563, 1.907], [2.9, 2.361, 3.431], [1.238, 8.011, 7.379], [8.034, 7.622, 2.765], [2.448, 5.981, 0.493], [8.485, 11.386, 0.478], [3.288, 5.213, 3.199], [10.127, 2.695, 8.512], [0.44, 3.459, 4.572], [1.326, 10.197, 1.725], [7.895, 0.665, 8.117], [5.514, 11.518, 4.421], [10.197, 1.193, 6.184], [10.438, 10.904, 2.968], [6.083, 9.692, 6.526], [5.257, 1.199, 7.173], [3.392, 6.201, 7.659], [10.347, 6.014, 4.871], [0.759, 8.64, 10.457], [10.324, 1.695, 1.175], [6.541, 0.278, 10.275], [3.164, 10.306, 8.681], [0.98, 1.003, 8.222], [1.494, 0.997, 5.37], [5.263, 8.047, 8.86], [5.131, 3.232, 10.92], [5.446, 2.885, 4.48], [1.255, 6.156, 9.282], [3.47, 4.206, 5.949]], "Te": [[8.748, 7.487, 0.917], [3.15, 10.048, 1.524], [4.831, 5.318, 6.828], [8.91, 6.06, 6.107], [8.357, 11.463, 9.921], [1.62, 9.153, 5.905], [2.073, 0.09, 9.943], [6.467, 7.074, 9.983], [6.064, 9.728, 4.668], [1.072, 1.919, 3.744]]}}, "run_times": ["r²SCAN response to a field in our DFT code, 8 runs (100 atoms): 32 to 45 s each on one H100.", "r²SCAN+rVV10 relaxation in our DFT code, 4 runs (100 atoms): 69 to 142 s each on 8 vCPUs (AMD EPYC, Intel Xeon).", "r²SCAN+rVV10 force constants in our DFT code, along moves proposed by the learned potential PET-MAD-S 1.6, 4 runs (100 atoms): 296 to 571 s each on 8 vCPUs (AMD EPYC, Intel Xeon)."]}